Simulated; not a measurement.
{"formula": "Sc3Nb2C4", "space_group": "C2/m", "property": "plasma frequency and Fermi velocity", "method": {"name": "r²SCAN", "program": "The DFT code and BoltzTraP2 26.3.1", "known_error": "In our tests on 28 metals, its plasma frequencies missed the measured ones by 13% in the median and were mostly too high, most of all in the magnets Fe and FeSn, at 1.7 and 2.6 times the measured."}, "notes": ["BoltzTraP2 interpolated the bands from 1256 irreducible k-points. The sums over the Fermi surface are at 300 K, without spin–orbit coupling. The plasma frequency is Drude's, unscreened. All electrons are taken to have one mean free path λ, which isn't calculated. Correlations that make electrons heavier are left out."], "values": {"plasma_frequency_eV": 2.51, "rms_fermi_velocity_1e5_m_per_s": 3.01, "resistivity_times_mean_free_path_1e-16_ohm_m2": 25.3, "lowest_plasma_frequency_eV": 1.98, "highest_plasma_frequency_eV": 2.97, "resistivity_times_mean_free_path_along_best_axis_1e-16_ohm_m2": 19.8, "resistivity_times_mean_free_path_along_worst_axis_1e-16_ohm_m2": 36.3}, "structure": {"cell": {"a": 10.812, "b": 3.289, "c": 8.018, "beta": 120.92}, "sites": [["Sc", "2a", 0, 0, 0], ["Sc", "4i", 0.1965, 0, 0.8039], ["Nb", "4i", 0.3915, 0, 0.62], ["C", "4i", 0.1995, 0, 0.3131], ["C", "4i", 0.4083, 0, 0.118]], "relaxed_in": "r²SCAN", "starting_structure": "a calculated one from the Alexandria database"}, "ground_state": {"method": "r²SCAN", "program": "dft", "energy_above_hull_meV_per_atom": 83, "magnetic_order": "none"}, "notes_on_the_results": {"notes": ["The plasma frequency is 2.97 eV along b, 2.49 along a and 1.98 normal to the ab plane, with a root mean square of 2.51. On their own k-mesh, these sums have 0.36 states per eV and atom at the Fermi level.", "The resistivity times λ is 19.8 × 10⁻¹⁶ Ω m² along b, 24.7 at 9° from a and 36.3 at 9° from the normal to the ab plane, with a harmonic mean of 25.3."]}, "run_times": {"this_property": ["r²SCAN single point with band energies, 5 runs (9 atoms, 400 k-points): from 6 s (bands at 320 k-points) to 14 s (bands at 1,256 k-points) on 16 vCPUs (AMD EPYC), summing to 51 s.", "BoltzTraP2, band interpolation and Boltzmann transport, 3 runs (9 atoms): from 3 s (3 bands, 184 irreducible k-points) to 7 s (4 bands, 1,256 irreducible k-points) on 4 vCPUs (Intel Xeon), summing to 13 s.", "Together these used 14 vCPU-minutes."]}}